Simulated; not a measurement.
{"formula": "CeAl4", "space_group": "I4/mmm", "property": "electric field gradients and quadrupole couplings", "method": {"name": "r²SCAN", "program": "dft", "known_error": "In our tests on 74 crystals, none a known magnet or with a U, 83 quadrupole couplings lay typically 10% from the measured ones, but small ones can be far off, and in four salts with nearly degenerate d orbitals Fe's Mössbauer splittings were mostly 1.6 to 3 times too large."}, "notes": ["The gradients are for atoms at rest. Vzz is the tensor's principal value of largest size. A coupling is the size of eQVzz/h, for the isotope's tabulated quadrupole moment Q (Stone, IAEA, INDC(NDS)-0833, 2021). A site's number counts its element's sites in the structure's order.", "Spin–orbit coupling is left out, which can move the gradients at and beside Ce. In our tests it moved some heavy elements' by next to nothing, and Bi's in Bi₂Se₃ by over half.", "The gradients are those of the magnetic state, whose order, uneven filling of the orbitals or slight distortion can give a site a gradient or an asymmetry that the structure's symmetry forbids. Where it makes a site's atoms differ, the largest is given. An NQR line leaves out the hyperfine field of that order, which would split it.", "The remaining notes are on the crystal's structure and ground state.", "r²SCAN leaves the 4f electron of trivalent Ce at the Fermi level, which can make an insulator a metal. A partly filled 4f shell has several states in r²SCAN, and a calculation can end in one that is up to 0.1 eV per atom above the lowest.", "r²SCAN can give a metal moments that are too large, or that the real one lacks, and can choose the wrong order."], "caution": "Some of these results are doubtful; see the notes after them.", "structure": {"cell": {"a": 4.292, "c": 11.174}, "sites": [["Ce", "2a", 0, 0, 0], ["Al", "4d", 0, 0.5, 0.25], ["Al", "4e", 0, 0, 0.3868]], "relaxed_in": "r²SCAN", "starting_structure": "a calculated one from the Materials Project"}, "values": {"sites": {"Ce": {"Vzz_1e21_V_per_m2": null}, "Al1": {"Vzz_1e21_V_per_m2": -1.51, "asymmetry": 0.0, "Vzz_axis": "along c", "isotope": "27Al", "quadrupole_coupling_size_MHz": 5.35, "highest_NQR_line_MHz": 1.6}, "Al2": {"Vzz_1e21_V_per_m2": 0.13, "asymmetry": 0.0, "Vzz_axis": "along c (towards a neighbouring Al)", "isotope": "27Al", "quadrupole_coupling_size_MHz": 0.461, "highest_NQR_line_MHz": 0.138}}}, "ground_state": {"method": "r²SCAN", "program": "dft", "energy_above_hull_meV_per_atom": 29, "magnetic_order": "ferromagnetic", "kind_of_order_is_decided_in_this_method": false}, "notes_on_the_results": {"notes": ["In 10²¹ V/m², Vzz comes out as +4.87 (asymmetry 0.00) at Ce. That isn't given as a value, since the f shell may be partly filled, and this calculation can't be relied on for which of its orbitals are filled.", "At Al2, a coarser mesh of k-points changes the gradient by 7%.", "By Löwdin's projections, Al1's p orbital along the axis of Vzz holds 0.79 electrons, and the two across it 0.67 each on average; Al2's p orbital along the axis of Vzz holds 0.75 electrons, and the two across it 0.77 each on average. These counts move charge from anions to cations, so they compare only between sites with like neighbours, and to about 0.03 electron. In our tests an imbalance of under 0.2 electron followed the gradient poorly.", "The remaining notes are on the crystal's structure and ground state.", "Another structure of this formula, one built by analogy with a form of SmAl₄, in space group Imma, lies 8 meV per atom below the crystal.", "The magnetic order is undecided, since the lowest states are too close to rank with confidence."]}, "run_times": {"this_property": ["r²SCAN single point with electric field gradients (5 atoms, 4,000 k-points, spin-polarised): 41 s on 16 vCPUs (AMD EPYC).", "r²SCAN single point with electric field gradients (5 atoms, 1,944 k-points, spin-polarised): 2.0 min on 4 vCPUs (AMD EPYC).", "r²SCAN single point (5 atoms, 864 k-points, spin-polarised): 44 s on 4 vCPUs (AMD EPYC).", "Together these used 22 vCPU-minutes."]}}